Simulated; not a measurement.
{"formula": "LiCr5S8", "space_group": "Cm", "property": "altermagnetism and spin splitting", "method": {"name": "r²SCAN", "program": "dft", "known_error": "Its classing of a given order agreed with a second analysis for all 137 antiferromagnets in our tests, so it is as sure as the calculated order and structure."}, "notes": ["The remaining notes are on the crystal's structure and ground state.", "r²SCAN can choose the wrong magnetic order, or give one to a crystal that really has none."], "caution": "The crystal's structure or ground state is in some doubt; see the notes after the results.", "structure": {"cell": {"a": 18.013, "b": 3.463, "c": 8.745, "beta": 105.28}, "sites": [["Li", "2a", 0, 0, 0], ["Cr", "2a", 0.0471, 0, 0.3519], ["Cr", "2a", 0.0928, 0, 0.7001], ["Cr", "2a", 0.3879, 0, 0.3666], ["Cr", "2a", 0.6844, 0, 0.0333], ["Cr", "2a", 0.7291, 0, 0.3885], ["S", "2a", 0.1475, 0, 0.2089], ["S", "2a", 0.2154, 0, 0.8795], ["S", "2a", 0.3022, 0, 0.5335], ["S", "2a", 0.4748, 0, 0.1941], ["S", "2a", 0.5593, 0, 0.8552], ["S", "2a", 0.6267, 0, 0.5266], ["S", "2a", 0.8115, 0, 0.2173], ["S", "2a", 0.9637, 0, 0.5193]], "relaxed_in": "r²SCAN", "starting_structure": "a calculated one from the Alexandria database"}, "values": {"is_altermagnet": false, "largest_spin_moment_within_a_sphere_μB": 2.72}, "ground_state": {"method": "r²SCAN", "program": "dft", "energy_above_hull_meV_per_atom": 32, "magnetic_order": "antiferromagnetic"}, "notes_on_the_results": {"notes": ["In the calculated order, spins are opposed in all of the Cr1–Cr2 pairs at 2.94 Å and in all of the Cr4–Cr5 pairs at 3.00 Å. An element's sites are numbered as they come in the structure. The real crystal's pattern can be another.", "It isn't an altermagnet, since a translation takes one spin's atoms to the other's, which makes the two spins' bands the same at every k-point. None of the orders that were searched is one.", "The remaining notes are on the crystal's structure and ground state.", "An estimate puts this formula's other structure higher. It rests on a stored DFT result in the DFT code's r²SCAN.", "Without a U, the gap in r²SCAN of a compound with moments on an open d shell can be several times too narrow."]}}